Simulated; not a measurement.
{"formula": "Pd8SnTe2", "space_group": "Cm", "property": "electric field gradients and quadrupole couplings", "method": {"name": "r²SCAN", "program": "our DFT code", "known_error": "In our tests on 74 crystals, 83 quadrupole couplings of various elements lay typically 10% from the measured ones, and within 25% four times in five, though small ones can be far off."}, "notes": ["The gradients are for atoms at rest. Vzz is the tensor's principal value of largest size. A coupling is the size of eQVzz/h, for the isotope's tabulated quadrupole moment Q (Stone, IAEA, INDC(NDS)-0833, 2021). A site's number counts its element's sites in the structure's order.", "Spin–orbit coupling is left out, which can move the gradients at and beside Sn and Te. In our tests it moved some heavy elements' by next to nothing, and Bi's in Bi₂Se₃ by over half."], "caution": "Some of these results are doubtful; see the notes after them.", "structure": {"cell": {"a": 7.67, "b": 12.926, "c": 4.514, "beta": 121.94}, "sites": [["Pd", "2a", 0, 0, 0], ["Pd", "2a", 0.2958, 0, 0.7547], ["Pd", "4b", 0.1488, 0.3812, 0.0313], ["Pd", "4b", 0.3414, 0.1594, 0.2234], ["Pd", "4b", 0.3641, 0.2967, 0.7376], ["Sn", "2a", 0.6046, 0, 0.4933], ["Te", "4b", 0.0646, 0.1603, 0.43]], "relaxed_in": "r²SCAN", "starting_structure": "a calculated one from the Alexandria database"}, "values": {"sites": {"Pd1": {"Vzz_1e21_V_per_m2": 3.0, "asymmetry": 0.39, "Vzz_axis": "towards a neighbouring Pd", "isotope": "105Pd", "quadrupole_coupling_size_MHz": 47.8, "highest_NQR_line_MHz": 14.0}, "Pd2": {"Vzz_1e21_V_per_m2": -2.5, "asymmetry": 0.75, "Vzz_axis": "at 74° to its shortest bond (to Te)", "isotope": "105Pd", "quadrupole_coupling_size_MHz": 40.0, "highest_NQR_line_MHz": 11.0}, "Pd3": {"Vzz_1e21_V_per_m2": 2.51, "asymmetry": 0.75, "Vzz_axis": "at 34° to its shortest bond (to Sn)", "isotope": "105Pd", "quadrupole_coupling_size_MHz": 40.0, "highest_NQR_line_MHz": 11.0}, "Pd4": {"Vzz_1e21_V_per_m2": -2.99, "asymmetry": 0.41, "Vzz_axis": "at 76° to its shortest bond (to Sn)", "isotope": "105Pd", "quadrupole_coupling_size_MHz": 47.8, "highest_NQR_line_MHz": 13.9}, "Pd5": {"Vzz_1e21_V_per_m2": 3.68, "asymmetry": 0.97, "Vzz_axis": "at 48° to its shortest bond (to Te)", "isotope": "105Pd", "quadrupole_coupling_size_MHz": 58.7, "highest_NQR_line_MHz": 15.6}, "Sn": {"Vzz_1e21_V_per_m2": 8.6, "asymmetry": 0.89}, "Te": {"Vzz_1e21_V_per_m2": 4.04, "asymmetry": 0.71}}}, "ground_state": {"method": "r²SCAN", "program": "our DFT code", "energy_above_hull_meV_per_atom": 32, "magnetic_order": "none"}, "notes_on_the_results": {"notes": ["At Pd2, a coarser mesh of k-points changes the gradient by 5%.", "At Pd3, a coarser mesh of k-points changes the gradient by 6%.", "By Löwdin's projections, Pd1's d orbitals hold 9.43 electrons, and dxy + dx²−y² − (dxz + dyz)/2 − dz² is +0.04, with z along the axis of Vzz; Pd4's d orbitals hold 9.42 electrons, and dxy + dx²−y² − (dxz + dyz)/2 − dz² is 0.00, with z along the axis of Vzz; Pd5's d orbitals hold 9.40 electrons, and dxy + dx²−y² − (dxz + dyz)/2 − dz² is +0.08, with z along the axis of Vzz. These counts move charge from anions to cations, so they compare only between sites with like neighbours, and to about 0.03 electron. A positive imbalance makes Vzz more positive, but uneven p orbitals, which aren't counted, often outweigh it.", "The gradient at Pd1, Pd2, Pd3, Pd4 and Pd5 is what is left of large parts that cancel. In our repeats of gradients over 0.3 × 10²¹ V/m² that passed our other checks, our DFT code's and VASP's sizes differed by over a quarter at 3 of 36 sites of Pd and 12 of 55 of Pt.", "At Sn and Te, a coarser mesh of k-points may change the gradient by up to a quarter, or by 0.04 × 10²¹ V/m² where it is small.", "Where the asymmetry is near 1, Vzz's sign and axis say little.", "The remaining notes are on the crystal's structure and ground state.", "Another structure of this formula, one from Alexandria in space group C2/m, lies 17 meV per atom below the crystal."]}, "run_times": {"this_property": ["Our DFT code, r²SCAN single point with electric field gradients, 2 runs (11 atoms): 33 s (432 k-points) and 51 s (1,008 k-points) on 16 vCPUs (Intel Xeon).", "Our DFT code, r²SCAN single point (11 atoms, 432 k-points): 45 s on 16 vCPUs (Intel Xeon).", "Together these used 34 vCPU-minutes."]}}